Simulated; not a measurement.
{"formula": "MnGeAsO", "space_group": "P4/nmm", "property": "magnetocrystalline anisotropy and orbital moments", "method": {"name": "r²SCAN with spin–orbit coupling, in the projected form, by second variation, summed by tetrahedra", "program": "dft", "known_error": "On 20 ferromagnetic metals in our tests, given their measured structures and orders, it had the measured easy direction for 16 and the anisotropy constant within a factor of two for 10, but another order can reverse its sign. r²SCAN has no unique form for spins that can tilt. On 60 random magnets with small cells, in the DFT code but with smearing, older PAW data and coarser k-meshes, the spin–orbit part in its multicollinear form, which we trust less, differed from the projected form's by a median of 21%, and had the other sign for 6. In the projected form, second variation came within 10% of self-consistent runs for 56 of the 58 of those that had both."}, "notes": ["In the calculated order, spins are opposed in all of the Mn–Mn pairs at 2.56 Å and in none at 3.62 Å. The real crystal's pattern can be another.", "The anisotropy is for 0 K, and includes the dipolar energy. We haven't tested the orbital moments against measurements.", "The remaining notes are on the crystal's structure and ground state.", "r²SCAN+rVV10 can give a metal moments that are too large, or that the real one lacks, and can choose the wrong order."], "caution": "The crystal's structure or ground state is in some doubt; see the notes after the results.", "structure": {"origin_choice": 2, "cell": {"a": 3.622, "c": 10.066}, "sites": [["Mn", "2a", 0.75, 0.25, 0], ["Ge", "2c", 0.25, 0.25, 0.3981], ["As", "2c", 0.25, 0.25, 0.8354], ["O", "2b", 0.75, 0.25, 0.5]], "relaxed_in": "r²SCAN+rVV10", "starting_structure": "a calculated one from the Open Quantum Materials Database"}, "values": {"anisotropy_constant_MJ_per_m3": 1.32, "anisotropy_energy_meV_per_magnetic_atom": 0.54, "easy_axis": "c", "direction_is_clear_of_the_k_point_error": true, "orbital_moments_μB": {"spins along c": {"Mn": 0.013}, "spins along a": {"Mn": 0.017}}}, "ground_state": {"method": "r²SCAN+rVV10", "program": "dft", "energy_above_hull_meV_per_atom": 471, "magnetic_order": "antiferromagnetic"}, "notes_on_the_results": {"notes": ["Spin–orbit coupling is added to the collinear state by second variation. In r²SCAN the spin moments within atomic spheres are Mn ±3.10 μB.", "The easy axis is c. Spins at right angles to it, along a, cost 0.54 meV per magnetic atom more, so K = 1.32 MJ/m³, to within about 0.07 from the k-points and how they are summed.", "In meV per magnetic atom, the energy along a less that along c is made of +0.48 from spin–orbit coupling in second variation with smearing, +0.00 from removing the smearing and +0.06 from the dipolar fields between the atoms (without a sample's shape). Half the change in each element's spin–orbit energy is Mn +0.10, Ge +0.01, As +0.38, O +0.00. That splits what two elements cause together equally between them, and would add up to the first part if second order were exact.", "Orbital moments are means over a site's atoms, projected on orthogonalised (Löwdin) atomic orbitals, in second variation, and positive where parallel to the atom's spin.", "The dipolar part is summed over the spin density of the run without spin–orbit coupling. It leaves out each atom's field on itself, taking an atom to be all the points that lie nearest to it.", "In its projected form, r²SCAN sees the spin density only along the direction that is being tested, so a tilt of the spins away from that direction has no exchange field.", "The finest k-mesh has 7,776 points. The directions' energies are summed on it by tetrahedra, which have no smearing but converge more slowly with the k-mesh. The density, the spin and orbital moments and the elements' shares have a Gaussian smearing of 0.1 eV. The PAW data and the cutoff, of 594 eV, are the defaults of the DFT code.", "The remaining notes are on the crystal's structure and ground state.", "The crystal's relaxation moved far from the starting structure.", "Another structure of this formula, one from OQMD in space group P4/nmm too but with its atoms arranged differently, lies 130 meV per atom below the crystal."]}, "run_times": {"this_property": ["r²SCAN single point (8 atoms, 288 k-points, spin-polarised): 48 s on 4 vCPUs (Intel Xeon).", "NumPy and SciPy, dipolar sum over the spin density: 6 s on 4 vCPUs (Intel Xeon).", "r²SCAN single point with force-theorem magnetic anisotropy, continued from the converged state, 2 runs (8 atoms, 288 k-points, spin-polarised): 5.6 min (2,304-point k-mesh for the non-self-consistent bands) and 12 min (7,776-point k-mesh for the non-self-consistent bands) on 4 vCPUs (Intel Xeon).", "Together these used 76 vCPU-minutes."]}}